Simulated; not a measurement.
{"formula": "RbK2UTe4", "space_group": "P2/m", "property": "orbital make-up of the electronic states", "method": {"name": "r²SCAN+rVV10, with Löwdin's projections of the states", "program": "our DFT code", "known_error": "In our tests on 61 crystals, our DFT code and VASP agreed within 0.05 eV on a centre and 1 point on a share nine times in ten, but another choice of orbitals often changes a share by 10 to 60% of itself, and typically moves a centre by 0.1 eV, or by 0.3 for an early metal's d and 0.7 for a metal's p."}, "notes": ["Our DFT code projects the states on free atoms' orbitals, made orthogonal by Löwdin's method, and our own script averages over energy, so counts and shares are approximate.", "A shell's centre is the mean energy of the middle 80% of its filled states, over all its element's atoms, and its marks are the means around their 10% and 90% points. Its count includes its share of the bonds, so a formally empty shell has one too.", "Energies are from the valence-band top, and states are counted down to −12 eV, or −17 for Rb 4p, K 3p, U 6d, Te 5s and Te 5p. A shell may have gaps between its marks, so its centre is a mean and needn't be a level. Weight in a distant band can pull a mark far out, and the centre too.", "In reality the 5f states of U are much changed by spin–orbit coupling and by correlation, which are left out, so their figures are only a rough guide.", "The shares of the highest filled and the lowest empty state are means over any states that are degenerate with them. Those within 0.3 eV can differ, since a flatter band nearby can outweigh that state.", "The rest of the states lies in shells that aren't named, such as most elements' outer s, or in no orbital, as between the atoms. Most metals' empty p shells aren't projected on, so their neighbours' counts and shares take in part of that weight.", "The d shell of U is wide enough to take in part of the neighbours' states, so its weight in the filled states can be too high.", "These states are calculated without spin–orbit coupling, which would split Rb 4p and Te 5p.", "The remaining notes are on the crystal's structure and ground state.", "A partly filled 5f shell has several states in r²SCAN, and a calculation can end in one that is up to 0.1 eV per atom above the lowest, with another gap and another ranking of the magnetic orders.", "The ground state's moments on uranium are the spins alone, without the orbital moments that spin–orbit coupling brings. The real moments on uranium, and their order, may be quite different, or they may vanish.", "r²SCAN+rVV10 can choose the wrong magnetic order, or give one to a crystal that really has none."], "caution": "The crystal's structure or ground state is in some doubt; see the notes after the results.", "structure": {"cell": {"a": 8.341, "b": 4.654, "c": 8.612, "beta": 108.21}, "sites": [["Rb", "1a", 0, 0, 0], ["K", "1e", 0.5, 0.5, 0], ["K", "1g", 0.5, 0, 0.5], ["U", "1f", 0, 0.5, 0.5], ["Te", "2m", 0.2086, 0, 0.7026], ["Te", "2n", 0.219, 0.5, 0.2936]], "relaxed_in": "r²SCAN+rVV10", "starting_structure": "a calculated one from the Alexandria database"}, "values": {"filled_shells": {"Rb 4p": {"electrons_per_atom": 6.0, "centre_eV": -10.62, "lower_mark_eV": -10.9, "upper_mark_eV": -9.8}, "K 3p": {"electrons_per_atom": 6.0, "centre_eV": -13.92, "lower_mark_eV": -14.6, "upper_mark_eV": -13.2}, "U 6d": {"electrons_per_atom": 2.6, "centre_eV": null, "lower_mark_eV": null, "upper_mark_eV": -1.3}, "U 5f": {"electrons_per_atom": 2.9, "centre_eV": -0.9, "lower_mark_eV": -1.5, "upper_mark_eV": -0.6}, "Te 5s": {"electrons_per_atom": 1.7, "centre_eV": -9.91, "lower_mark_eV": -10.7, "upper_mark_eV": -9.3}, "Te 5p": {"electrons_per_atom": 4.7, "centre_eV": -1.44, "lower_mark_eV": -2.6, "upper_mark_eV": -0.5}}, "shares_within_0.3_eV_of_the_valence_band_top_percent": {"Te 5p": 92, "U 5f": 4, "U 6d": 1, "the rest": 3}, "shares_within_0.3_eV_of_the_conduction_band_bottom_percent": {"U 5f": 71, "Te 5p": 23, "U 6d": 2, "Te 5s": 1, "the rest": 3}, "shares_of_the_highest_filled_state_percent": {"Te 5p": 97, "U 6d": 1, "the rest": 2}, "shares_of_the_lowest_empty_state_percent": {"U 5f": 78, "Te 5p": 13, "U 6d": 5, "Te 5s": 2, "the rest": 2}}, "ground_state": {"method": "r²SCAN+rVV10", "program": "our DFT code", "energy_above_hull_meV_per_atom": 82, "magnetic_order": "antiferromagnetic"}, "notes_on_the_results": {"notes": ["Part of U 6d lies far down, among the s bands, which pull its lower mark down to −10.0 eV, and can pull its centre too, which comes out at −2.96 eV, so neither is given as a value.", "The highest energy at which Rb 4p holds most of the states is −10.49 eV, with no empty range between that and the next filled states. The highest energy at which K 3p holds most of the states is −13.19 eV, and the next band begins 2.10 eV above that.", "The remaining notes are on the crystal's structure and ground state.", "In r²SCAN+rVV10, a gap as narrow as this crystal's is often half the real one, or less."]}, "run_times": {"this_property": ["Our DFT code, r²SCAN+rVV10 single point with density of states (16 atoms, 4×4×4 k-mesh, 294-point k-mesh for the density of states, spin-polarised): 2.3 min on 16 vCPUs (Intel Xeon)."]}}